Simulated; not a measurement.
{"formula": "Ga2SiSe", "space_group": "I-42d", "property": "point defect", "of": {"defect": "interstitial Se"}, "method": {"name": "r²SCAN supercell at one k-point, searched from several starting structures in PBEsol, corrected for its size, and set against HSE06's band edges", "program": "VASP 6.6.1, with our DFT code for the band edges and the permittivity, and pydefect 0.10.1 for the correction"}, "notes": ["Charges from 0 to −2 were calculated, in a supercell of 48 atoms whose images lie 10.7 Å apart. There, at one mean-value k-point, away from Γ, VASP relaxed nine defect structures with PBEsol, and then, with r²SCAN, the best at each charge that the defect held. A relaxation stops, often at its first step in the second functional, once it is predicted to gain under 4 meV more in the first or 8 meV in the second, and that gain is counted. One that runs out of steps may have up to 50 meV left. The size correction (after Kumagai and Oba) uses a static permittivity of 14.1 to 14.6 by axis.", "Each charge's spin was chosen at a k-point that splits degenerate levels, and in PBEsol unless another came close there, so a higher one may be the true one. Only its likeliest places were calculated, so a lower one may have been missed. Only the nearest neighbours are listed, so longer bonds may be left out.", "The remaining notes are on the crystal's structure and ground state.", "The gap in r²SCAN is typically 20 to 30% too narrow, by our tests."], "caution": "Some of these results are doubtful; see the notes after them.", "structure": {"cell": {"a": 5.679, "c": 11.481}, "sites": [["Ga", "8d", 0.2233, 0.25, 0.125], ["Si", "4a", 0, 0, 0], ["Se", "4b", 0, 0, 0.5]], "relaxed_in": "r²SCAN", "starting_structure": "a calculated one from the Alexandria database"}, "values": {"host_band_gap_eV": 1.75, "stable_charges": [0, -2], "further_charges_may_be_stable": true, "transition_levels": [{"charges": "0/-2", "above_valence_band_eV": 1.51, "below_conduction_band_eV": 0.24}], "formation_energy_with_fermi_level_at_valence_band_top_eV": {"0": 2.92, "-1": 4.57, "-2": 5.95}, "formation_energy_with_fermi_level_in_mid_gap_eV": 2.92, "growth_for_these_energies": {"favours_the_defect": "most", "chemical_potentials_from_elements_at_0_K_eV": {"Se": -1.39}, "in_equilibrium_with": ["the phases into which the crystal would decompose, in its place", "elemental Ga", "solid GaSe from the Materials Project"]}, "capture_of_a_carrier": {"charge_before": -2, "captures": "hole", "zero_phonon_line_eV": 1.38, "relaxation_energy_eV": 0.67, "mean_phonon_energy_meV": null, "huang_rhys_factor": null, "classical_barrier_to_nonradiative_capture_eV": null, "emission_peak_if_radiative_eV": 0.71, "emission_width_at_300_K_eV": 0.44}}, "ground_state": {"method": "r²SCAN", "program": "our DFT code", "energy_above_hull_meV_per_atom": 37, "magnetic_order": "none"}, "notes_on_the_results": {"notes": ["Aligned by the mean electrostatic potential, HSE06's valence-band top lies 0.19 eV below r²SCAN's, and its conduction-band bottom 0.19 eV above r²SCAN's, whose gap is 1.38 eV with the supercell's settings. Unless it is said below, a deep level stays put while those edges move, so its depth changes by that edge's shift.", "The level (0/−2) takes more than one electron at once (negative U), and there the charge −1 lies 0.13 eV higher.", "At a charge of −2, it has 3 Ga at 2.39 to 2.49 Å and 1 Se at 2.91 Å. At a charge of 0, it has 1 Si at 2.26 Å and 1 Ga at 2.29 Å, and one Si atom has moved 0.7 Å away from it.", "These energies put the crystal 37 meV per atom above its competing phases of other formulas, so it is taken as level with them, which narrows the chemical potentials' range or fixes them. From its element at 0 K, whatever else that would form, it costs 1.39 eV less.", "At a charge of −2 the defect can capture a hole from the valence-band top, which frees 1.38 eV. The atoms then rearrange, by 25.6 amu^½ Å in mass-weighted distance, and give 0.67 eV to phonons, so the emission peaks at 0.71 eV. Of that relaxation, 0.05 eV is the correction for the cell's size, mostly for the ions' polarisation beyond it. The motion and its forces are only those within the cell. An atom moves by 1.5 Å or more, so that distance is too long if a like site lies nearer. By the forces that set off that motion, the phonons' mean energy is 14 meV, and so the Huang–Rhys factor is 46. That makes the band 0.23 eV wide at half its height in the cold, and 0.44 eV at 300 K. The two states' parabolas cross 0.19 eV up, which is the classical barrier to capture without light. Any error in HSE06's gap passes into these energies. This capture is at the level (−1/−2), 1.38 eV above the valence-band top and 0.37 eV below the conduction-band bottom. That isn't among the levels above, since the state at a charge of −1 misses being stable by 0.13 eV where it comes nearest. In that state, with one unpaired electron and 37% of the atoms' spin on one Ga, it has 1 Si at 2.25 Å and 1 Ga at 2.37 Å, and one Ga atom has moved 1.1 Å away from it. One pair of parabolas doesn't describe so long a move, so the phonons' energy, the Huang–Rhys factor and the barrier can't be trusted. In our tests in GaN, this method's emission peaks were 0.15 to 0.9 eV too low.", "No run was made at a positive charge, since the search stops where PBEsol shows no level of the defect's own for more holes, so such a state isn't ruled out. That near the conduction-band bottom, and at so high a charge, (0/−2) may not lie in the gap at all, given the error of the correction for the cell's size.", "These further numbers aren't settled. At a charge of −1 the search for a trapped hole found one that is bound by 1.16 eV, but only 19% of it lies on its leading atom. The distortion that traps the hole costs 0.42 eV, so that its light would peak at 0.17 eV."], "on_the_method": {"known_error": "This sort of defect wasn't checked systematically, but donors' levels deeper than 0.1 eV were 0.4 eV from measured ones on average, and anion vacancies' 0.6 eV; formation energies were 0.5 eV off for Schottky and Frenkel pairs, nearly all in halides, and a like calculation of neutral oxygen vacancies was 0.8 eV off."}}, "run_times": {"this_property": ["Our DFT code, r²SCAN single point (8 atoms, 75 k-points): 6 s on 4 vCPUs (AMD EPYC).", "Our DFT code, HSE06 single point with band energies (8 atoms, 75 k-points, bands at 2 k-points): 37 s on 16 vCPUs (AMD EPYC).", "Our DFT code, r²SCAN single point with band energies (8 atoms, 5×5×5 k-mesh, bands at 4 k-points): 9 s on 4 vCPUs (AMD EPYC).", "Our DFT code, r²SCAN DFPT Γ-point phonons, permittivity and Born charges with their ground state (8 atoms, 147 k-points, further k-points of its own for the field's response): 42 s on 16 vCPUs (AMD EPYC).", "pydefect, finite-size charge corrections, 16 runs: 1 to 7 s each on 4 vCPUs, summing to 45 s.", "Its runs, timed or not, include those on the perfect crystal, and any on an element, but not those behind its hull of competing phases."]}}